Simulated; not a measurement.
{"formula": "V2MoSiO6", "space_group": "P1", "property": "magnetic ground state among collinear orders", "method": {"name": "r²SCAN+U (U = 1 eV on V and 2.7 eV on Mo)", "program": "our DFT code", "known_error": "On oxides and halides with a U in our tests, it told rightly whether a magnet has a net moment or is an antiferromagnet in 158 of 184, missed measured ordered moments by 0.3 μB on average, and gave an order to 10 of 11 that really have none. Its competing phases and elements may have used one too. Put on one zero, their energies agreed within 0.13 meV per atom in nine of ten, but about one magnetic run in fifty ended in another state."}, "notes": ["The moments are spins alone, and a site's is that within a sphere whose radius is about 0.4 of its atom's shortest bond. That holds only a third to three quarters of a 4d or 5d ion's spin.", "A label such as V1 counts that element's sites, in the structure's order.", "In r²SCAN+U, our DFT code puts Mo₂O₃, of which our lists have no measured sample, 0.2 eV per Mo below a mixture of Mo and MoO₂, with the metal at its fitted energy. VASP, whose U acts on other orbitals, puts it 0.1 eV above. So the energy of a reaction in which trivalent Mo changes its valence is unsure by a few tenths of an eV per Mo, which can bear on the energy above the hull.", "The gap in r²SCAN+U may be too narrow, but a U on Mo or W can also open a gap in a crystal that is really a metal."], "caution": "Some of these results are doubtful; see the notes after them.", "structure": {"cell": {"a": 4.942, "b": 4.96, "c": 5.446, "alpha": 90.57, "beta": 116.69, "gamma": 118.88}, "sites": [["V", "1a", 0, 0, 0], ["V", "1a", 0.0035, 0.5105, 0.5127], ["Mo", "1a", 0.3901, 0.6945, 0.0889], ["Si", "1a", 0.3893, 0.1927, 0.5858], ["O", "1a", 0.2149, 0.3947, 0.3304], ["O", "1a", 0.2258, 0.286, 0.7771], ["O", "1a", 0.4897, 0.9409, 0.7787], ["O", "1a", 0.5035, 0.1057, 0.3319], ["O", "1a", 0.8311, 0.5415, 0.7751], ["O", "1a", 0.9332, 0.8231, 0.3318]], "relaxed_in": "r²SCAN+U (U = 1 eV on V and 2.7 eV on Mo)", "starting_structure": "a calculated one from the Alexandria database"}, "values": {"magnetic_order": "ferrimagnetic", "kind_of_order_is_decided_in_this_method": true, "net_moment_μB_per_formula_unit": 2.0, "magnetisation_T": 0.23, "site_moments_μB": {"V1": 2.08, "V2": 1.48, "Mo": -1.58, "O1": -0.03, "O6": -0.04}, "list_of_orders": [{"order": "the ground state's order (spins opposed in all of the Mo–V2 pairs at 2.80 Å, all of the Mo–V1 pairs at 2.96 Å, all at 2.98 Å, all at 2.99 Å, all of the Mo–V2 pairs at 3.39 Å, none of the V1–V2 pairs at 3.72 Å and none at 3.74 Å)", "energy_meV_per_magnetic_atom": -219}, {"order": "spins opposed in all of the Mo–V2 pairs at 2.80 Å, all of the Mo–V1 pairs at 2.96 Å, all at 2.98 Å, all at 2.99 Å, none of the Mo–V2 pairs at 3.39 Å, 1/3 of the V1–V2 pairs at 3.72 Å and all at 3.74 Å", "energy_meV_per_magnetic_atom": -201}, {"order": "spins opposed in none of the Mo–V2 pairs at 2.80 Å, all of the Mo–V1 pairs at 2.96 Å, all at 2.98 Å, all at 2.99 Å, all of the Mo–V2 pairs at 3.39 Å, 2/3 of the V1–V2 pairs at 3.72 Å and none at 3.74 Å", "energy_meV_per_magnetic_atom": -184}, {"order": "parallel spins", "energy_meV_per_magnetic_atom": 0}]}, "ground_state": {"method": "r²SCAN+U", "program": "our DFT code", "energy_above_hull_meV_per_atom": 107}, "notes_on_the_results": {"notes": ["By their coarse meshes of k-points, the list's energies can be several meV off.", "The lowest calculated mixture of competing phases rests on the fitted energy of Mo, with which that metal's compounds are usually off by 0.1 eV for each of its atoms, and seldom by over 0.3. Alloys and other metal-rich compounds of Mo are left out in r²SCAN+U, and one of them might lower the mixture.", "Spins are opposed in all of the Mo–V2 pairs at 2.68 Å and in all of the Mo–V1 pairs at 2.87 Å.", "This is the lowest state found from 33 collinear starts. The list's distances and energies, per V or Mo atom, are from rougher runs with fewer k-points, on the structure relaxed from parallel spins. With the two compared states relaxed and with the full k-points, this state lies 274 meV per V or Mo atom below parallel spins. The list leaves out further states, from −170 up.", "The electrons with a U may settle in several states, and this is the lowest that a search found in this cell."]}}